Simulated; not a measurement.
{"formula": "Cr2PdPt6", "space_group": "C2/m", "property": "relaxed structure and formation energy", "method": {"name": "r²SCAN", "program": "our DFT code", "known_error": "On magnetic metals in our tests, it missed measured formation enthalpies by 0.08 eV per atom and volumes by 2% on average. Its competing phases and elements may have used any of our builds. Put on one zero, their energies agreed within 0.13 meV per atom in nine of ten, but about one magnetic run in fifty ended in another state."}, "notes": ["A learned potential took the relaxation's first steps, and DFT finished it. No distortion of lower symmetry was looked for, except any that an order of spins or orbitals brings, so the crystal may be unstable against one.", "The values with spin–orbit coupling rest on a further run, with no atom moved and the spins started along c. All the others leave it out. In our tests on six compounds, our DFT code and VASP differed by 0.01 eV per atom on average in the coupling's effect on the formation energy.", "The hull is built from a list of measured and predicted phases of these elements, in the same method. Most of those were relaxed by a learned potential and then loosely by DFT, which in a few left the potential's cell as it was.", "In our tests the cohesive energies of 22 transition metals missed by 0.4 eV per atom on average, and a compound carries its elements' errors in proportion.", "The states at the Fermi level are averaged over about 0.1 eV.", "A label such as Pt1 counts that element's sites, in the structure's order.", "The formation energy is relative to antiferromagnetic bcc Cr, fcc Pd (ferromagnetic in r²SCAN, unlike the real metal; the moments lower that metal by about 10 meV per Pd atom) and fcc Pt.", "Our list of phases has no other structure of this formula, so none was compared.", "r²SCAN puts the magnetic metals Cr, Fe and Co too low in energy beside many of their compounds, so one that has been made can seem unstable, most of all where that element is among its competing phases. In our tests, the formation energies of CoSb, Co₂P, Zr₂Co, HfCo₂, FeGe, FeSi and Cr₃Si lay about 0.1 to 0.2 eV per atom above measured ones, but those of Pt's alloys with Cr or Fe (CrPt₃, FePt, FePt₃ and Fe₃Pt) lay about as far below.", "r²SCAN can give a metal moments that are too large, or that the real one lacks, and can choose the wrong order."], "values": {"formation_energy_eV_per_atom": -0.261, "energy_above_hull_meV_per_atom": 40, "cohesive_energy_eV_per_atom": 5.28, "band_gap_eV": 0.0, "states_at_fermi_level_per_eV_per_atom": 1.14, "unenhanced_sommerfeld_coefficient_mJ_per_K2_per_mol_of_atoms": 2.69, "density_g_per_cm3": 17.17, "volume_Å3_per_atom": 14.84, "magnetic_order": "antiferromagnetic", "kind_of_order_is_decided_in_this_method": true, "net_moment_μB_per_formula_unit": 0.0, "formation_energy_with_spin_orbit_eV_per_atom": -0.25, "band_gap_with_spin_orbit_eV": 0.0, "states_at_fermi_level_with_spin_orbit_per_eV_per_atom": 1.11, "dimensions_of_bonding": 3, "is_polar": false, "nearest_neighbours_Å": {"Pt–Pt": 2.66, "Cr–Pt": 2.71, "Pd–Pt": 2.74}, "neighbours": {"Cr": "9 Pt at 2.71 to 2.81 Å, 2 Pd at 2.76 Å and 1 Cr at 2.77 Å [cuboctahedron]", "Pd": "8 Pt (2 at 2.74 and 6 at 2.75 Å) and 4 Cr at 2.76 Å [cuboctahedron]", "Pt1": "7 Pt at 2.66 to 2.84 Å, 4 Cr (2 at 2.71 and 2 at 2.73 Å) and 1 Pd at 2.74 Å [cuboctahedron]", "Pt2": "3 Cr (2 at 2.71 and 1 at 2.77 Å), 8 Pt at 2.72 to 2.86 Å and 1 Pd at 2.75 Å [cuboctahedron]", "Pt3": "2 Pd at 2.75 Å, 8 Pt at 2.75 to 2.86 Å and 2 Cr at 2.76 and 2.81 Å [cuboctahedron]"}, "shortest_distances_of_other_pairs_Å": {"Pd–Pd": 3.86}, "lowest_mixture_of_other_formulas": [{"formula": "CrPd2Pt5", "space_group": "I4/mmm", "share_of_atoms": 0.444, "formation_energy_eV_per_atom": -0.201, "structure_is_by_analogy": true}, {"formula": "CrPt2", "space_group": "I4/mmm", "share_of_atoms": 0.333, "formation_energy_eV_per_atom": -0.413, "structure_is_from": "our own calculations"}, {"formula": "CrPt3", "space_group": "Pm-3m", "share_of_atoms": 0.222, "formation_energy_eV_per_atom": -0.334, "structure_is_from": "the Materials Project"}], "energy_above_that_mixture_meV_per_atom": 40}, "structure": {"cell": {"a": 11.774, "b": 3.855, "c": 6.212, "beta": 108.64}, "sites": [["Cr", "4i", 0.4431, 0, 0.6637], ["Pd", "2a", 0, 0, 0], ["Pt", "4i", 0.1049, 0, 0.6646], ["Pt", "4i", 0.2186, 0, 0.3377], ["Pt", "4i", 0.3328, 0, 0.9955]], "relaxed_in": "r²SCAN", "before_relaxation": {"source": "a calculated one from the Alexandria database", "space_group": "C2/m", "cell": {"a": 11.822, "b": 3.869, "c": 6.237, "beta": 108.29}, "sites": [["Cr", "4i", 0.4419, 0, 0.6669], ["Pd", "2a", 0, 0, 0], ["Pt", "4i", 0.1046, 0, 0.663], ["Pt", "4i", 0.2195, 0, 0.338], ["Pt", "4i", 0.3347, 0, 0.9952]]}}, "run_times": {"relaxation_and_ground_state": ["The learned potential PET-OMat, first guess at the structure, which DFT may not use (9 atoms): 8 s on 4 vCPUs (Intel Xeon).", "Our DFT code, r²SCAN single point (9 atoms, 72 k-points, spin-polarised): 13 s on 4 vCPUs (AMD EPYC).", "Our DFT code, r²SCAN single point, 18 runs (spin-polarised): from 8 s (9 atoms, 360 k-points, light settings) to 42 s (18 atoms, 200 k-points, light settings) on 16 vCPUs, summing to 6.8 min.", "Our DFT code, r²SCAN relaxation, 4 runs (spin-polarised): from 19 s (9 atoms, 288 k-points, 5 steps) to 45 s (9 atoms, 784 k-points, 4 steps) on 16 vCPUs, summing to 2.0 min.", "Our DFT code, r²SCAN single point with band energies (18 atoms, 432 k-points, bands at 253 k-points, spin-polarised): 3.5 min on 16 vCPUs (Intel Xeon).", "Our DFT code, r²SCAN single point with density of states (18 atoms, 96 k-points, 768-point k-mesh for the density of states, spin-polarised): 50 s on 16 vCPUs (AMD EPYC).", "Our DFT code, r²SCAN+SOC single point with density of states (18 atoms, 96 k-points, 768-point k-mesh for the density of states): 4.7 min on 16 vCPUs (Intel Xeon).", "Together these used 4.8 vCPU-hours."]}}